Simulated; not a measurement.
{"formula": "Cu3POSe3", "space_group": "Cm", "property": "point defect", "of": {"defect": "interstitial H"}, "method": {"name": "r²SCAN supercell at one k-point, searched from several starting structures in PBEsol, corrected for its size, and set against HSE06's band edges", "program": "VASP 6.6.1, with our DFT code for the band edges and the permittivity, and pydefect 0.10.1 for the correction", "known_error": "Hydrogen's levels were 0.07 eV from measured ones on average in eight semiconductors; formation energies were 0.5 eV off for Schottky and Frenkel pairs, nearly all in halides, and a like calculation of neutral oxygen vacancies was 0.8 eV off."}, "notes": ["Charges from +1 to −1 were calculated, in a supercell of 48 atoms whose images lie 9.9 Å apart. There, at one mean-value k-point, away from Γ, VASP relaxed twelve defect structures with PBEsol, and then, with r²SCAN, the best at each charge that the defect held. A relaxation stops, often at its first step in the second functional, once it is predicted to gain under 4 meV more in the first or 8 meV in the second, and that gain is counted. One that runs out of steps may have up to 50 meV left. The size correction (after Kumagai and Oba) uses a static permittivity of 9.6 to 15.2 by axis.", "H₂ is taken as no richer than at 1000 K and 1 bar, and all else is at 0 K. Steam and hydrogen's other gaseous compounds are counted only as solids at 0 K, so in a crystal that hydrogen reduces easily the true formation energy is higher.", "Only its likeliest places were calculated, so a lower one may have been missed. Only the nearest neighbours are listed, so longer bonds may be left out.", "The remaining notes are on the crystal's structure and ground state.", "r²SCAN binds monovalent Cu in oxides too weakly against divalent Cu and the metal, by about 0.1 eV for each Cu atom in our test against measurement. So it makes Cu₂O unstable against CuO and Cu, though the real one is stable.", "r²SCAN puts Cu's and Ag's filled d levels too high, so such a compound's gap is typically 0.6 to 1.1 eV too narrow, and can close."], "structure": {"cell": {"a": 8.215, "b": 7.454, "c": 6.353, "beta": 129.07}, "sites": [["Cu", "2a", 0, 0, 0], ["Cu", "4b", 0.1694, 0.282, 0.5932], ["P", "2a", 0.6441, 0, 0.1264], ["O", "2a", 0.5835, 0, 0.31], ["Se", "2a", 0.9981, 0, 0.364], ["Se", "4b", 0.0346, 0.264, 0.8372]], "relaxed_in": "r²SCAN", "starting_structure": "a calculated one from the Open Quantum Materials Database"}, "values": {"host_band_gap_eV": 1.27, "stable_charges": [1, -1], "transition_levels": [{"charges": "+1/-1", "above_valence_band_eV": 0.59, "below_conduction_band_eV": 0.68}], "formation_energy_with_fermi_level_at_valence_band_top_eV": {"+1": 1.02, "-1": 2.2}, "formation_energy_with_fermi_level_in_mid_gap_eV": 1.56, "growth_for_these_energies": {"favours_the_defect": "most", "chemical_potentials_from_elements_at_0_K_eV": {"H": -0.71}, "in_equilibrium_with": ["H₂ gas at 1000 K and 1 bar"]}}, "ground_state": {"method": "r²SCAN", "program": "our DFT code", "energy_above_hull_meV_per_atom": 122, "magnetic_order": "none"}, "notes_on_the_results": {"notes": ["Aligned by the mean electrostatic potential, HSE06's valence-band top lies 0.58 eV below r²SCAN's, and its conduction-band bottom 0.20 eV above r²SCAN's, whose gap is 0.49 eV with the supercell's settings. Unless it is said below, a deep level stays put while those edges move, so its depth changes by that edge's shift.", "The level (+1/−1) takes more than one electron at once (negative U), and there the charge 0 lies 0.53 eV higher by a hydrogen-like estimate.", "At a charge of +1, it has 1 O at 0.98 Å. At a charge of −1, it has 1 P at 1.44 Å."]}, "run_times": {"this_property": ["Our DFT code, r²SCAN single point (8 atoms, 60 k-points): 7 s on 4 vCPUs (Intel Xeon 6975P-C).", "Our DFT code, HSE06 single point with band energies (8 atoms, 5×5×5 k-mesh, bands at 2 k-points): 2.2 min on 16 vCPUs (AMD EPYC).", "Our DFT code, r²SCAN single point with band energies (8 atoms, 128 k-points, bands at 4 k-points): 18 s on 4 vCPUs (Intel Xeon 6975P-C).", "Our DFT code, r²SCAN DFPT Γ-point phonons, permittivity and Born charges with their ground state (8 atoms, 252 k-points, further k-points of its own for the field's response): 2.5 min on 16 vCPUs (AMD EPYC).", "pydefect, finite-size charge corrections, 12 runs: 2 to 3 s each on 4 vCPUs (AMD EPYC), summing to 33 s.", "Its runs, timed or not, include those on the perfect crystal, and any on an element, but not those behind its hull of competing phases."]}}